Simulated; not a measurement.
{"formula": "ZnGeO3", "space_group": "R-3", "property": "point defect", "of": {"defect": "Zn vacancy"}, "method": {"name": "r²SCAN supercell at one k-point, searched from several starting structures in PBEsol, corrected for its size, and set against HSE06's band edges", "program": "VASP 6.6.1, with our DFT code for the band edges and the permittivity, and pydefect 0.10.1 for the correction", "known_error": "This sort of defect wasn't checked systematically, but donors' levels deeper than 0.1 eV were 0.4 eV from measured ones on average, and anion vacancies' 0.6 eV, and localised holes were up to 0.8 eV too deep; formation energies were 0.5 eV off for Schottky and Frenkel pairs, nearly all in halides, and a like calculation of neutral oxygen vacancies was 0.8 eV off."}, "notes": ["Charges from +4 to −2 were calculated, in a supercell of 80 atoms whose images lie 9.9 Å apart. There, at one mean-value k-point, away from Γ, VASP relaxed 38 defect structures with PBEsol, and then, with r²SCAN, the best at each charge that the defect held. A relaxation stops, often at its first step in the second functional, once it is predicted to gain under 4 meV more in the first or 8 meV in the second, and that gain is counted. One that runs out of steps may have up to 50 meV left. The size correction (after Kumagai and Oba) uses a static permittivity of 11.9 to 18.6 by axis.", "At a charge of 0 or above, the vacancy's holes can bond the anions around it in many ways. So further starting structures brought those anions together, or moved one towards the empty site. The most promising new structures, if any, were also relaxed in r²SCAN, and count where it finds them clearly lower. A still lower one isn't ruled out.", "The remaining notes are on the crystal's structure and ground state.", "The gap in r²SCAN is typically 20 to 30% too narrow, by our tests."], "caution": "Some of these results are doubtful; see the notes after them.", "values": {"host_band_gap_eV": 4.42, "stable_charges": [3, 2, -1, -2], "further_charges_may_be_stable": true, "transition_levels": [{"charges": "+3/+2", "above_valence_band_eV": 0.59, "below_conduction_band_eV": 3.83}, {"charges": "+2/-1", "above_valence_band_eV": 1.15, "below_conduction_band_eV": 3.27}, {"charges": "-1/-2", "above_valence_band_eV": 1.55, "below_conduction_band_eV": 2.87, "kind": "hole localised at the defect"}], "formation_energy_with_fermi_level_at_valence_band_top_eV": {"+3": 1.36, "+2": 1.95, "+1": 3.36, "0": 4.66, "-1": 5.42, "-2": 6.96}, "formation_energy_with_fermi_level_in_mid_gap_eV": 2.54, "growth_for_these_energies": {"favours_the_defect": "most", "chemical_potentials_from_elements_at_0_K_eV": {"Zn": -2.31}, "in_equilibrium_with": ["the phases into which the crystal would decompose, in its place", "O₂ gas at 1000 K and 1 bar", "solid GeO₂ from the Materials Project", "solid Zn₂GeO₄ from Alexandria"]}, "opposite_growth": {"chemical_potentials_from_elements_at_0_K_eV": {"Zn": -0.68}, "in_equilibrium_with": ["the phases into which the crystal would decompose, in its place", "elemental Ge", "solid GeO₂ from the Materials Project", "solid Zn₂GeO₄ from Alexandria"], "adds_to_formation_energy_eV": 1.63}, "unpaired_electrons": {"+3": 1, "+2": 2, "-1": 1, "-2": 0}, "capture_of_a_carrier": {"charge_before": -1, "captures": "electron", "zero_phonon_line_eV": 2.87, "relaxation_energy_eV": 1.18, "mean_phonon_energy_meV": 61, "huang_rhys_factor": 19.4, "classical_barrier_to_nonradiative_capture_eV": 0.61, "emission_peak_if_radiative_eV": 1.69, "emission_width_at_300_K_eV": 0.69}}, "structure": {"cell": {"a": 4.966, "c": 13.852}, "sites": [["Zn", "6c", 0, 0, 0.1326], ["Ge", "6c", 0, 0, 0.3437], ["O", "18f", 0.015, 0.3765, 0.9237]], "relaxed_in": "r²SCAN", "starting_structure": "a calculated one from the Materials Project"}, "ground_state": {"method": "r²SCAN", "program": "our DFT code", "energy_above_hull_meV_per_atom": 16, "magnetic_order": "none"}, "notes_on_the_results": {"notes": ["Aligned by the mean electrostatic potential, HSE06's valence-band top lies 0.91 eV below r²SCAN's, and its conduction-band bottom 0.33 eV above r²SCAN's, whose gap is 3.18 eV with the supercell's settings. Unless it is said below, a deep level stays put while those edges move, so its depth changes by that edge's shift.", "The level (+2/−1) takes more than one electron at once (negative U), and there the charge +1 lies 0.26 eV higher and 0 lies 0.40 eV higher. At the level (−1/−2) the hole is localised on a single O (one with 2 Ge and 1 Zn neighbours). Its energy is taken from the orbital that it empties, in the distorted cell with that orbital filled, since r²SCAN would spread it out, and moves with the valence-band top from r²SCAN to HSE06.", "At a charge of −2, its 6 nearest O (at first 1.99 to 2.30 Å away) move about 0.05 Å outwards. At a charge of +2, with two unpaired electrons and 76% of the atoms' spin on two O, one O atom nearby moves 2.0 Å, into the empty site, and then has 1 O at 1.27 Å. At a charge of +3, with one unpaired electron and 72% of the atoms' spin on two O, one O atom nearby moves 2.0 Å, into the empty site, and then has 2 O at 1.32 to 1.43 Å. At a charge of −1 the defect has the localised hole. 78% of its orbital is on one O. The O's 2 bonds to Ge, of 1.83 to 1.88 Å, lengthen by 0.11 Å, and its bond to Zn, of 2.10 Å, lengthens by 0.14 Å.", "At a charge of 0 it or the atoms near it can rearrange, but the best such structure that was found misses being stable by 0.40 eV where it comes nearest: its 6 nearest O (at first 1.99 to 2.30 Å away) move by up to 0.1 Å outwards and 0.3 Å inwards, and two O have formed a bond of 1.51 Å.", "These energies put the crystal 16 meV per atom above its competing phases of other formulas, which is within the functional's error, so it is taken as level with them, which narrows the chemical potentials' range or fixes them.", "At a charge of −1 the defect can capture an electron from the conduction-band bottom, which frees 2.87 eV. The atoms then move, and give 1.18 eV to phonons, so the emission peaks at 1.69 eV. Of that relaxation, 0.36 eV is the correction for the cell's size, mostly for the ions' polarisation beyond it. The motion and its forces are only those within the cell. By the forces that set off that motion, the phonons' mean energy is 61 meV, and so the Huang–Rhys factor is 19. That makes the band 0.63 eV wide at half its height in the cold, and 0.69 eV at 300 K. The two states' parabolas cross 0.61 eV up, which is the classical barrier to capture without light. Any error in HSE06's gap passes into these energies. Stiff modes rule the phonons' mean energy, so the Huang–Rhys factor is a lower bound. In our tests in GaN, this method's emission peaks were 0.15 to 0.9 eV too low.", "Where this defect's charge is +3 or +2, an atom has left its site, or a carrier lies some way off, so the defect has no clear centre. The size correction's point charge is then put at whichever of several places, among the defect's parts, makes the correction largest. One point charge describes so extended a defect only roughly, so those energies and their levels are less sure.", "With the Fermi level at the valence-band top, Ge on Zn's site and a distant vacancy of Ge together may cost less, so there this vacancy may turn into such a pair. By this method a hole also traps itself in the perfect crystal, by 0.40 eV, so no more than the rest of its depth binds it to the defect.", "O₂ is taken as no richer than at 1000 K and 1 bar, and all else is at 0 K. With the Fermi level less than 0.94 eV below the conduction-band bottom its energy is below zero, so it would form until it had pushed the Fermi level back.", "The level (+3/+2) lies inside r²SCAN's own valence band, and would leave the gap if it moved with that edge to HSE06's. Each charge's spin was chosen at a k-point that splits degenerate levels, and in PBEsol unless another came close there, so a higher one may be the true one. Only the nearest neighbours are listed, so longer bonds may be left out. HSE06 often makes so wide a gap too narrow, by a few tenths of an eV or, in the widest, by over 2 eV, so levels may lie further from one edge or both than is given, and one just inside the true gap may be missed. The edges' error also passes into the formation energies of charged states, and of those with a shallow or localised carrier.", "The remaining notes are on the crystal's structure and ground state.", "Learned potentials relaxed some other structures of this formula and put them higher, and DFT didn't calculate them, so one may still be lower."]}, "run_times": {"this_property": ["Our DFT code, r²SCAN single point (10 atoms, 98 k-points): 5 s on 4 vCPUs (Intel Xeon 6975P-C).", "Our DFT code, HSE06 single point with band energies (10 atoms, 4×4×4 k-mesh, bands at 1 k-point): 23 s on 16 vCPUs (AMD EPYC).", "Our DFT code, r²SCAN single point with band energies (10 atoms, 6×6×6 k-mesh, bands at 4 k-points): 7 s on 4 vCPUs (Intel Xeon Platinum 8175M).", "Our DFT code, r²SCAN DFPT Γ-point phonons, permittivity and Born charges with their ground state (10 atoms, 98 k-points, further k-points of its own for the field's response): 24 s on 4 vCPUs (AMD EPYC).", "pydefect, finite-size charge corrections, 43 runs: 2 to 4 s each on 4 vCPUs (AMD EPYC), summing to 1.8 min.", "Its runs, timed or not, include those on the perfect crystal, and any on an element, but not those behind its hull of competing phases."]}}